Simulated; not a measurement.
{"formula": "La3Ni4P4O2", "space_group": "I4/mmm", "property": "surface energy and work function", "of": {"face": "(0 0 1)", "terminations": ["half a plane of P, with 2 Ni at 1.05 Å beneath it as cut", "half a plane of P, with La at 1.87 Å beneath it as cut"]}, "method": {"name": "r²SCAN on a slab", "program": "dft", "known_error": "In our r²SCAN tests, work functions were 0.2 eV too low on average and up to 0.7 (37 faces of 16 crystals), and five elements' mean surface energies within 21% of measurement; compounds' are untested."}, "notes": ["The slab has no spin, so any moment that Ni would take up at the face is left out.", "The surface stress is rough: in our test on one face of a metal, it went from 0.8 to 1.9 N/m with the mesh and the thickness.", "The cut leaves half of one plane on each side, and a face that ends in a whole plane can have very different values.", "The cut breaks 12.7 La–P (3.37 Å) and 12.7 Ni–P (2.24 Å) bonds per nm², for the two new faces together.", "The slab's two sides differ, so its energy and stress are their means, and any pair of numbers is in the order of the terminations.", "The slab is bare and stoichiometric. A learned potential (PET-OMat) chose its cut, and r²SCAN relaxed it from the crystal's own positions, with its middle held. A reconstruction may have been missed, and no other thickness was tried."], "caution": "Some of these results are doubtful; see the notes after them.", "structure": {"cell": {"a": 3.963, "c": 27.062}, "sites": [["La", "2a", 0, 0, 0], ["La", "4e", 0, 0, 0.297], ["Ni", "8g", 0, 0.5, 0.0951], ["P", "4e", 0, 0, 0.1338], ["P", "4e", 0, 0, 0.4451], ["O", "4d", 0, 0.5, 0.25]], "relaxed_in": "r²SCAN", "starting_structure": "a calculated one from the Open Quantum Materials Database", "slab": {"atoms": 26, "thickness_A": 13.5, "surface_cell": {"a": 5.6, "b": 5.6, "gamma": 90.0}}}, "values": {"mean_surface_energy_J_per_m2": null, "work_function_eV": [4.91, 5.15], "mean_tensile_surface_stress_averaged_over_directions_N_per_m": 0.3, "outer_atoms_move_out_from_slab_middle_A": [{"P": 0.11}, {"P": -0.43}]}, "ground_state": {"method": "r²SCAN", "program": "dft", "energy_above_hull_meV_per_atom": 11, "magnetic_order": "none"}, "notes_on_the_results": {"notes": ["Relaxed in a learned potential, the crystal would itself distort in this face's cell. That may have lowered the surface energy by up to 2.33 J/m², so it isn't given as a value. The slab's free planes may have distorted too, so its other values are less sure.", "Another cut of this face, which the learned potential puts about as low or lower, wasn't calculated to the end or failed a check."]}, "run_times": {"this_property": ["The learned potential PET-OMat, first guess at the structure, which DFT may not use (13 atoms): 8 s on 4 vCPUs (Intel Xeon).", "The learned potential PET-OMat, screening and relaxations of candidate slabs, 3 runs (at most 112 atoms): from 34 s (1 face) to 2.6 min (14 faces) on 16 vCPUs (AMD EPYC), summing to 3.9 min.", "r²SCAN relaxation in a fixed cell, 2 runs (cell with vacuum, 6 steps): 67 s (13 atoms, 100 k-points) and 4.0 min (26 atoms, 49 k-points) on 4 vCPUs (Intel Xeon).", "r²SCAN relaxation in a fixed cell, 6 runs (cell with vacuum): from 27 s (13 atoms, 100 k-points, 6 steps) to 14 min (78 atoms, 20 k-points, 9 steps) on 16 vCPUs, summing to 39 min.", "r²SCAN single point, 5 runs: from 67 s (13 atoms, 196 k-points, cell with vacuum) to 3.8 min (13 atoms, 1,008 k-points) on 4 vCPUs, summing to 12 min.", "r²SCAN single point, 7 runs: from 14 s (13 atoms, 196 k-points, cell with vacuum) to 7.5 min (78 atoms, 28 k-points, cell with vacuum) on 16 vCPUs, summing to 25 min.", "Together these used 19 vCPU-hours.", "These runs were for 8 cuts of its faces together."]}}